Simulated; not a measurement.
{"formula": "Y2Zn15Ga2", "space_group": "R-3m", "property": "relaxed structure and formation energy", "method": {"name": "r²SCAN", "program": "dft", "known_error": "On alloys and other crystals with few anions or none in our tests, it missed measured formation enthalpies by 0.05 eV per atom and volumes by 1.5% on average. Its competing phases and elements may have used any of our builds. Put on one zero, their energies agreed within 0.13 meV per atom in nine of ten, but about one magnetic run in fifty ended in another state."}, "notes": ["A learned potential took the relaxation's first steps, and DFT finished it. No distortion of lower symmetry was looked for, except any that an order of spins or orbitals brings, so the crystal may be unstable against one.", "The hull is built from a list of measured and predicted phases of these elements, in the same method. Most of those were relaxed by a learned potential and then loosely by DFT, which in a few left the potential's cell as it was.", "In our tests the cohesive energies of 22 transition metals missed by 0.4 eV per atom on average, and a compound carries its elements' errors in proportion.", "The states at the Fermi level are averaged over about 0.1 eV.", "A label such as Zn1 counts that element's sites, in the structure's order.", "The formation energy is relative to hcp Y (ferromagnetic in r²SCAN, unlike the real metal; the moments lower that metal by about 40 meV per Y atom), hcp Zn and α-Ga.", "Our list of phases has no other structure of this formula, so none was compared."], "structure": {"cell": {"a": 8.954, "c": 12.857}, "sites": [["Y", "6c", 0, 0, 0.3343], ["Zn", "9d", 0.5, 0, 0.5], ["Zn", "18f", 0.3066, 0, 0], ["Zn", "18h", 0.1611, 0.8389, 0.4895], ["Ga", "6c", 0, 0, 0.0986]], "relaxed_in": "r²SCAN", "before_relaxation": {"source": "a calculated one from the Alexandria database", "space_group": "R-3m", "cell": {"a": 9.099, "c": 12.982}, "sites": [["Y", "6c", 0, 0, 0.3346], ["Zn", "9d", 0.5, 0, 0.5], ["Zn", "18f", 0.3092, 0, 0], ["Zn", "18h", 0.1605, 0.8395, 0.4893], ["Ga", "6c", 0, 0, 0.099]]}}, "values": {"formation_energy_eV_per_atom": -0.276, "energy_above_hull_meV_per_atom": 11, "cohesive_energy_eV_per_atom": 2.17, "band_gap_eV": 0.0, "states_at_fermi_level_per_eV_per_atom": 0.21, "unenhanced_sommerfeld_coefficient_mJ_per_K2_per_mol_of_atoms": 0.5, "density_g_per_cm3": 7.24, "volume_Å3_per_atom": 15.66, "magnetic_order": "none", "dimensions_of_bonding": 3, "is_polar": false, "nearest_neighbours_Å": {"Zn–Zn": 2.51, "Ga–Ga": 2.54, "Y–Ga": 3.03}, "neighbours": {"Y": "1 Ga at 3.03 Å and 18 Zn at 3.11 to 3.37 Å", "Zn1": "8 Zn (4 at 2.55 and 4 at 2.63 Å), 2 Ga at 2.73 Å and 2 Y at 3.37 Å [icosahedron]", "Zn2": "8 Zn at 2.55 to 2.75 Å, 2 Ga at 3.02 Å and 2 Y at 3.11 Å", "Zn3": "8 Zn at 2.51 to 2.68 Å, 1 Ga at 2.86 Å and 3 Y (1 at 3.20, 1 at 3.35 and 1 at 3.37 Å) [distorted icosahedron]", "Ga": "1 Ga at 2.54 Å, 12 Zn (3 at 2.73, 3 at 2.86 and 6 at 3.02 Å) and 1 Y at 3.03 Å"}, "lowest_mixture_of_other_formulas": [{"formula": "YZn11", "space_group": "I4_1/amd", "share_of_atoms": 0.772, "formation_energy_eV_per_atom": -0.232, "structure_is_by_analogy": true}, {"formula": "YZn2Ga2", "space_group": "I4/mmm", "share_of_atoms": 0.205, "formation_energy_eV_per_atom": -0.524, "structure_is_by_analogy": true}, {"formula": "Ga", "share_of_atoms": 0.023}], "energy_above_that_mixture_meV_per_atom": 11}, "notes_on_the_results": {"notes": ["The relaxed crystal is itself among the listed phases, one from Alexandria.", "No lower state came from starting with parallel spins.", "Its electrons could fill whole bands, but these overlap the next by at least 0.85 eV."]}, "run_times": {"relaxation_and_ground_state": ["The learned potential PET-MAD, first guess at the structure, which DFT may not use (19 atoms): 13 s on 4 vCPUs (AMD EPYC).", "r²SCAN single point, 2 runs (19 atoms): 13 s (112 k-points, light settings) and 15 s (32 k-points, spin-polarised) on 4 vCPUs (AMD EPYC).", "r²SCAN single point, 3 runs (19 atoms): from 11 s to 13 s (both of those: 112 k-points, spin-polarised, light settings) on 16 vCPUs (AMD EPYC), summing to 36 s.", "r²SCAN relaxation, 2 runs (19 atoms): 16 s (175 k-points, 5 steps) and 24 s (400 k-points, 4 steps) on 16 vCPUs (AMD EPYC).", "r²SCAN single point with band energies (19 atoms, 175 k-points, bands at 98 k-points): 23 s on 16 vCPUs (AMD EPYC).", "Together these used 29 vCPU-minutes."]}}